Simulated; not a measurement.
{"formula": "CuIr2O6", "space_group": "P321", "property": "Bader charges", "method": {"name": "r²SCAN+U (U = 3 eV on Cu), with Bader's analysis of the density", "program": "our DFT code", "known_error": "In our tests on over 100 crystals, our DFT code's and VASP's mean charges of an element differed by 0.01 e in the median, and by about 0.3 e at most, in perchlorates, where our DFT code's match a calculation with all the electrons."}, "notes": ["A Bader charge is not an oxidation state: in a salt it's usually smaller, and in an alloy it also counts how the atoms share the space.", "Our own script averages the atoms' charges, and gives any maximum of the density on a bond between two like atoms of a non-metal or metalloid to those atoms.", "Electrons between the atoms, as in an electride, count as an atom's unless the density has a maximum there.", "The values leave out spin–orbit coupling.", "The remaining notes are on the crystal's structure and ground state.", "The magnetic orders were compared without spin–orbit coupling, which is strong on Ir, and can change which is lowest.", "r²SCAN+U can choose the wrong magnetic order, or give one to a crystal that really has none."], "caution": "The crystal's structure or ground state is in some doubt; see the notes after the results.", "values": {"mean_charges_e": {"Cu": 1.36, "Ir": 2.02, "O": -0.9}, "mean_basin_volumes_Å3": {"Cu": 7.6, "Ir": 11.5, "O": 10.1}}, "structure": {"cell": {"a": 8.596, "c": 4.263}, "sites": [["Cu", "1a", 0, 0, 0], ["Cu", "2d", "1/3", "2/3", 0.4969], ["Ir", "3e", 0.3462, 0, 0], ["Ir", "3f", 0.6798, 0, 0.5], ["O", "6g", 0.1051, 0.2234, 0.2415], ["O", "6g", 0.11, 0.5688, 0.25], ["O", "6g", 0.215, 0.4424, 0.7416]], "relaxed_in": "r²SCAN+U (U = 3 eV on Cu)", "starting_structure": "a calculated one from the Alexandria database"}, "ground_state": {"method": "r²SCAN+U", "program": "our DFT code", "energy_above_hull_meV_per_atom": 71, "magnetic_order": "ferrimagnetic", "kind_of_order_is_decided_in_this_method": false}, "notes_on_the_results": {"notes": ["The remaining notes are on the crystal's structure and ground state.", "The crystal lies 71 meV per atom above another structure of this formula, one built by analogy with a form of CuSb₂O₆, in space group P4_2/mnm.", "The magnetic order is undecided, since the lowest states are too close to rank with confidence.", "In its magnetic order, a distortion shifts atoms by up to 0.01 Å, which is averaged out in the structure that is given.", "The crystal comes out as a metal with its U, which suits insulators: a U favours moments, and an order of charges or orbitals that would open a gap can be missed."]}, "run_times": {"this_property": ["Our DFT code, r²SCAN+U single point with Bader charges (27 atoms, 576 k-points, spin-polarised): 3.7 min on 16 vCPUs (AMD EPYC)."]}}